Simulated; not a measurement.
{"formula": "Hf3FeCo8", "space_group": "R3m", "property": "plasma frequency and Fermi velocity", "method": {"name": "r²SCAN", "program": "The DFT code and BoltzTraP2 26.3.1", "known_error": "In our tests on 28 metals, its plasma frequencies missed the measured ones by 13% in the median and were mostly too high, most of all in the magnets Fe and FeSn, at 1.7 and 2.6 times the measured."}, "notes": ["BoltzTraP2 interpolated the bands from 144 irreducible k-points. The sums over the Fermi surface are at 300 K, without spin–orbit coupling. The plasma frequency is Drude's, unscreened. All electrons are taken to have one mean free path λ, which isn't calculated. Correlations that make electrons heavier are left out.", "These are the figures of the magnetic order that is given, and can change much with that order.", "The remaining notes are on the crystal's structure and ground state.", "r²SCAN puts the magnetic metals Cr, Fe and Co too low in energy beside many of their compounds, so one that has been made can seem unstable, most of all where that element is among its competing phases.", "r²SCAN can give a metal moments that are too large, or that the real one lacks, and can choose the wrong order."], "values": {"plasma_frequency_eV": 2.96, "rms_fermi_velocity_1e5_m_per_s": 2.65, "resistivity_times_mean_free_path_1e-16_ohm_m2": 17.6, "lowest_plasma_frequency_eV": 2.83, "highest_plasma_frequency_eV": 3.03, "resistivity_times_mean_free_path_along_best_axis_1e-16_ohm_m2": 16.9, "resistivity_times_mean_free_path_along_worst_axis_1e-16_ohm_m2": 19.3, "spin_polarisation_of_current_percent": 47}, "structure": {"cell": {"a": 4.809, "c": 23.612}, "sites": [["Hf", "3a", 0, 0, 0], ["Hf", "3a", 0, 0, 0.1276], ["Hf", "3a", 0, 0, 0.5104], ["Fe", "3a", 0, 0, 0.6312], ["Co", "3a", 0, 0, 0.3164], ["Co", "3a", 0, 0, 0.8163], ["Co", "9b", 0.1672, 0.8328, 0.3991], ["Co", "9b", 0.1662, 0.8338, 0.9007]], "relaxed_in": "r²SCAN", "starting_structure": "a calculated one from the Alexandria database"}, "ground_state": {"method": "r²SCAN", "program": "dft", "energy_above_hull_meV_per_atom": 47, "magnetic_order": "ferromagnetic"}, "notes_on_the_results": {"notes": ["The plasma frequency is 3.03 eV in the ab plane and 2.83 along c, with a root mean square of 2.96.", "The resistivity times λ is 16.9 × 10⁻¹⁶ Ω m² in the ab plane and 19.3 along c, with a harmonic mean of 17.6.", "The mean plasma frequency is 2.54 eV for the majority spin and 1.52 eV for the minority spin, which add in squares. In these sums the two spins have 0.22 and 0.41 states per eV and atom, with root-mean-square velocities of 3.87 and 1.68 × 10⁵ m/s. With one relaxation time, the current's spin polarisation is 47%, in favour of the majority spin."]}, "run_times": {"this_property": ["r²SCAN single point with band energies, 3 runs (12 atoms, 500 k-points, spin-polarised): from 39 s (bands at 58 k-points) to 1.7 min (bands at 320 k-points) on 16 vCPUs, summing to 3.1 min.", "BoltzTraP2, band interpolation and Boltzmann transport, 2 runs (12 atoms, 21 bands): 8 s (58 irreducible k-points) and 8 s (144 irreducible k-points) on 4 vCPUs (AMD EPYC).", "Together these used 51 vCPU-minutes."]}}